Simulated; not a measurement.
{"formula": "BaZn2Si2O7", "space_group": "Cmcm", "property": "point defect", "of": {"defect": "Ba on Zn's site"}, "method": {"name": "r²SCAN supercell at one k-point, searched from several starting structures in PBEsol, relaxed in VASP, given its energies by single points in our DFT code, corrected for its size, and set against HSE06's band edges", "program": "VASP 6.6.1 for the supercells' structures, with our DFT code for their energies, our DFT code for the band edges and the permittivity, and pydefect 0.10.1 for the correction", "known_error": "This sort of defect wasn't checked systematically, but donors' levels deeper than 0.1 eV were 0.4 eV from measured ones on average, and anion vacancies' 0.6 eV, and localised holes were up to 0.8 eV too deep; formation energies were 0.5 eV off for Schottky and Frenkel pairs, nearly all in halides, and a like calculation of neutral oxygen vacancies was 0.8 eV off. All those tests but the oxygen vacancies' had VASP's energies for the supercells, and not our DFT code's. The cells weren't relaxed again in our DFT code, which would usually change the energies only slightly. A capture's relaxation and emission peak are more sensitive to that."}, "notes": ["Charges from +2 to −2 were calculated, in a supercell of 72 atoms whose images lie 10.1 Å apart. There, at one mean-value k-point, away from Γ, VASP relaxed 15 defect structures with PBEsol, and then, with r²SCAN, the best at each charge that the defect held. A relaxation stops, often at its first step in the second functional, once it is predicted to gain under 4 meV more in the first or 8 meV in the second, and that gain is counted. One that runs out of steps may have up to 50 meV left. The size correction (after Kumagai and Oba) uses a static permittivity of 8.1 to 10.4 by axis.", "O₂ is taken as no richer than at 1000 K and 1 bar, and all else is at 0 K.", "An electron that might trap itself beside it wasn't sought. Only the nearest neighbours are listed, so longer bonds may be left out. HSE06 often makes so wide a gap too narrow, by a few tenths of an eV or, in the widest, by over 2 eV, so levels may lie further from one edge or both than is given, and one just inside the true gap may be missed. The edges' error also passes into the formation energies of charged states, and of those with a shallow or localised carrier.", "The remaining notes are on the crystal's structure and ground state.", "The gap in r²SCAN is typically 20 to 30% too narrow, by our tests."], "caution": "Some of these results are doubtful; see the notes after them.", "structure": {"cell": {"a": 12.96, "b": 7.838, "c": 6.625}, "sites": [["Ba", "4c", 0, 0.2335, 0.25], ["Zn", "8e", 0.2747, 0, 0], ["Si", "8g", 0.1187, 0.7962, 0.25], ["O", "4c", 0, 0.881, 0.25], ["O", "8g", 0.1929, 0.9663, 0.25], ["O", "16h", 0.1317, 0.3104, 0.5445]], "relaxed_in": "r²SCAN", "starting_structure": "a calculated one from the Materials Project"}, "values": {"host_band_gap_eV": 5.27, "stable_charges": [1, 0], "transition_levels": [{"charges": "+1/0", "above_valence_band_eV": 0.7, "below_conduction_band_eV": 4.57, "kind": "hole localised at the defect"}], "formation_energy_with_fermi_level_at_valence_band_top_eV": {"+1": 1.44, "0": 2.14}, "formation_energy_with_fermi_level_in_mid_gap_eV": 2.14, "growth_for_these_energies": {"favours_the_defect": "most", "chemical_potentials_from_elements_at_0_K_eV": {"Ba": -3.81, "Zn": 0.0}, "in_equilibrium_with": ["solid Ba₂ZnSi₂O₇ from the Materials Project"]}, "opposite_growth": {"chemical_potentials_from_elements_at_0_K_eV": {"Ba": -3.88, "Zn": 0.0}, "in_equilibrium_with": ["solid Zn₂SiO₄ from the Materials Project", "solid BaZnSi₃O₈ (structure by analogy)"], "adds_to_formation_energy_eV": 0.08}, "unpaired_electrons": {"+1": 1, "0": 0}, "capture_of_a_carrier": {"charge_before": 1, "captures": "electron", "zero_phonon_line_eV": 4.57, "relaxation_energy_eV": 1.39, "mean_phonon_energy_meV": 64, "huang_rhys_factor": 21.7, "classical_barrier_to_nonradiative_capture_eV": 1.81, "emission_peak_if_radiative_eV": 3.18, "emission_width_at_300_K_eV": 0.77}}, "ground_state": {"method": "r²SCAN", "program": "our DFT code", "energy_above_hull_meV_per_atom": 0, "magnetic_order": "none"}, "notes_on_the_results": {"notes": ["Aligned by the mean electrostatic potential, HSE06's valence-band top lies 0.90 eV below r²SCAN's, and its conduction-band bottom 0.37 eV above r²SCAN's, whose gap is 4.00 eV with the supercell's settings. Unless it is said below, a deep level stays put while those edges move, so its depth changes by that edge's shift.", "The formation energies and levels are from single points in our DFT code with r²SCAN, at the same k-point, on the structures that VASP relaxed: the perfect cell's and the defect's at charges of +2 and 0, and also as the trapped hole distorts it. The elements' energies are our DFT code's too, as the chemical potentials are. The structures, the spins, the orbitals that decide which states count and the relaxation that follows a capture are VASP's. So are r²SCAN's own gap and band edges above, and the energy by which the perfect crystal traps a carrier, which therefore compares only roughly with the energies here.", "At the level (+1/0) the hole is localised on a pair of O that were 2.68 Å apart. Its energy is taken from the orbital that it empties, in the distorted cell with that orbital filled, since r²SCAN would spread it out, and moves with the valence-band top from r²SCAN to HSE06.", "At a charge of 0, it has 6 O at 2.48 to 2.90 Å, where Zn had 6 O at 1.94 to 3.07 Å. At a charge of +1 the defect has the localised hole. It is shared by two O, which close from 2.68 to 2.38 Å and hold 57% and 30% of its orbital.", "At a charge of +1 the defect can capture an electron from the conduction-band bottom, which frees 4.57 eV. The atoms then move, by 4.3 amu^½ Å in mass-weighted distance, and give 1.39 eV to phonons, so the emission peaks at 3.18 eV. Of that relaxation, 0.43 eV is the correction for the cell's size, mostly for the ions' polarisation beyond it. The motion and its forces are only those within the cell. By the forces that set off that motion, the phonons' mean energy is 64 meV, and so the Huang–Rhys factor is 22. That makes the band 0.71 eV wide at half its height in the cold, and 0.77 eV at 300 K. The two states' parabolas cross 1.8 eV up, which is the classical barrier to capture without light. Any error in HSE06's gap passes into these energies. Stiff modes rule the phonons' mean energy, so the Huang–Rhys factor is a lower bound. In our tests in GaN, this method's emission peaks were 0.15 to 0.9 eV too low.", "By this method a hole also traps itself in the perfect crystal, by 0.54 eV, so no more than the rest of its depth binds it to the defect.", "With the Fermi level at the valence-band top, the formation energy is 2.88 eV at a charge of +2. By these runs that charge is never stable, and in a larger cell the defect may not keep it.", "The remaining notes are on the crystal's structure and ground state.", "The crystal's relaxation began in space group Cmc2_1 with 24 atoms in the primitive cell, and ended within 0.03 Å of the higher symmetry of space group Cmcm."]}, "run_times": {"this_property": ["Our DFT code, r²SCAN single point, 5 runs: from 12 s (24 atoms, 36 k-points) to 70 s (72 atoms, 1 k-point) on 4 vCPUs, summing to 3.6 min.", "Our DFT code, HSE06 single point with band energies (24 atoms, 3×3×3 k-mesh, bands at 1 k-point): 62 s on 16 vCPUs (AMD EPYC).", "Our DFT code, r²SCAN single point with band energies, 2 runs (24 atoms, 64 k-points): 19 s (bands at 4 k-points) and 45 s (bands at 13 k-points) on 4 vCPUs.", "Our DFT code, r²SCAN DFPT Γ-point phonons, permittivity and Born charges with their ground state (24 atoms, 36 k-points, further k-points of its own for the field's response): 44 s on 16 vCPUs (AMD EPYC).", "pydefect, finite-size charge corrections, 21 runs: 2 to 6 s each on 4 vCPUs, summing to 66 s.", "Its runs, timed or not, include those on the perfect crystal, and any on an element, but not those behind its hull of competing phases."]}}